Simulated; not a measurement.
{"formula": "CrP4", "space_group": "C2/c", "property": "relaxed structure and ground state", "method": {"name": "PBEsol", "program": "dft", "in_general": "The crystal is relaxed with density functional theory in a plane-wave PAW code, using PBEsol, a GGA functional, with spin. DFT starts from a learned potential's guess (PET-MAD or PET-OMat) where that lies near the starting structure, and from the starting structure too where the guess goes far. A few collinear magnetic orders are tried wherever a moment survives, and the relaxation keeps the starting symmetry unless such an order lowers it. All this is at 0 K, for perfectly ordered crystals, without zero-point energy, spin–orbit coupling, a Hubbard U or long-range dispersion forces."}, "structure": {"cell": {"a": 5.148, "b": 10.646, "c": 5.623, "beta": 110.13}, "sites": [["Cr", "4e", 0, 0.0585, 0.25], ["P", "8f", 0.2274, 0.284, 0.808], ["P", "8f", 0.2286, 0.4094, 0.3253]], "relaxed_in": "PBEsol", "starting_structure": "a calculated one from the Materials Project", "before_relaxation": {"space_group": "C2/c", "cell": {"a": 5.174, "b": 10.696, "c": 5.725, "beta": 110.62}, "sites": [["Cr", "4e", 0, 0.061, 0.25], ["P", "8f", 0.2263, 0.2801, 0.8097], ["P", "8f", 0.2274, 0.4114, 0.3226]]}}, "values": {"volume_Å3_per_atom": 14.47, "density_g_per_cm3": 4.04, "formation_energy_eV_per_atom": -0.384, "band_gap_eV": 0.0, "magnetic_order": "none"}, "notes_on_the_results": {"notes": ["Relaxed CrP₄: space group C2/c, 10 atoms in the primitive cell, 14.47 Å³ per atom, 4.04 g/cm³", "Neighbours: Cr has 6 P (2 at 2.25, 2 at 2.28 and 2 at 2.34 Å) and 2 Cr at 3.08 Å [CrP₆ octahedron, angles 82 to 96°]. P1 has 3 P (1 at 2.20, 1 at 2.21 and 1 at 2.23 Å) and 1 Cr at 2.28 Å. P2 has 2 P at 2.21 and 2.23 Å and 2 Cr at 2.25 and 2.34 Å.", "Formation energy: −0.384 eV per atom, from bcc Cr (space group Im-3m) and black P (space group Cmce; measured enthalpies usually start from red P or else from white P, which lies higher).", "Magnetism: no moments. No lower state came from starting with parallel or opposed spins.", "Band gap (PBEsol): none, as the valence and conduction bands overlap, by at least 0.19 eV. The density of states at the Fermi level, averaged over about 0.1 eV, is 0.13 per eV per atom."]}, "run_times": {"this_calculation": ["PBEsol single point, 12 runs (10 atoms): from 6 s to 26 s (both of those: 240 k-points, spin-polarised, light settings) on 4 vCPUs (AMD EPYC), summing to 2.9 min.", "PBEsol single point, 10 runs (20 atoms, spin-polarised, light settings): from 5 s (120 k-points) to 15 s (147 k-points) on 16 vCPUs, summing to 92 s.", "PBEsol relaxation, 3 runs (10 atoms): from 9 s (294 k-points, 6 steps) to 29 s (240 k-points, spin-polarised, 8 steps) on 16 vCPUs, summing to 59 s.", "PBEsol single point with band energies, 2 runs (10 atoms, 360 k-points): 11 s (bands at 452 k-points) and 18 s (bands at 1,523 k-points) on 16 vCPUs.", "PBEsol single point with band energies, 2 runs (10 atoms, 360 k-points): 8 s (bands at 45 k-points) and 9 s (bands at 37 k-points) on 4 vCPUs (AMD EPYC).", "Together these used 61 vCPU-minutes."]}}